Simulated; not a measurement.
{"formula": "CsMn4Cl9", "space_group": "I4_1/a", "property": "altermagnetism and spin splitting", "method": {"name": "r²SCAN+U+rVV10 (U = 1.7 eV on Mn)", "program": "dft", "known_error": "Its classing of a given order agreed with a second analysis for all 137 antiferromagnets in our tests, so it is as sure as the calculated order and structure."}, "notes": ["The remaining notes are on the crystal's structure and ground state.", "In our tests on five chlorides and bromides, the gap in r²SCAN with a U was up to 1.5 eV too narrow.", "r²SCAN+U+rVV10 can choose the wrong magnetic order, or give one to a crystal that really has none."], "caution": "Some of these results are doubtful; see the notes after them.", "values": {"is_altermagnet": false, "largest_spin_moment_within_a_sphere_μB": 4.44, "best_other_order_less_best_altermagnet_meV_per_magnetic_atom": -0.4}, "structure": {"origin_choice": 2, "cell": {"a": 11.589, "c": 10.295}, "sites": [["Cs", "4a", 0, 0.25, 0.125], ["Mn", "16f", 0.1039, 0.0431, 0.6319], ["Cl", "4b", 0, 0.25, 0.625], ["Cl", "16f", 0.0971, 0.0428, 0.3808], ["Cl", "16f", 0.1022, 0.051, 0.8706]], "relaxed_in": "r²SCAN+U+rVV10 (U = 1.7 eV on Mn)", "starting_structure": "a calculated one from the Materials Project"}, "ground_state": {"method": "r²SCAN+U+rVV10", "program": "dft", "energy_above_hull_meV_per_atom": 0, "magnetic_order": "antiferromagnetic"}, "notes_on_the_results": {"notes": ["In the calculated order, spins are opposed in all of the Mn–Mn pairs at 3.59 Å and in half at 3.77 Å. The real crystal's pattern can be another.", "It isn't an altermagnet, since a translation takes one spin's atoms to the other's, which makes the two spins' bands the same at every k-point. Of the orders that were searched, the best altermagnet lies within 0.5 meV per Mn of it, which is too close to rank. That compares the best order of each sort on the structure and k-points of the search's rougher runs, and so leaves out what each gains by relaxing."]}}